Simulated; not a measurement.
{"formula": "GaAlSb2", "space_group": "I-42d", "property": "point defect", "of": {"defect": "Sb vacancy"}, "method": {"name": "r²SCAN+rVV10 supercell at one k-point, searched from several starting structures in PBEsol, corrected for its size, and set against HSE06's band edges", "program": "VASP 6.6.1, with our DFT code for the band edges and the permittivity, and pydefect 0.10.1 for the correction", "known_error": "Seven anion vacancies' levels were 0.6 eV from measured ones on average; formation energies were 0.5 eV off for Schottky and Frenkel pairs, nearly all in halides, and a like calculation of neutral oxygen vacancies was 0.8 eV off."}, "notes": ["Charges from +3 to −3 were calculated, in a supercell of 48 atoms whose images lie 11.5 Å apart. There, at one mean-value k-point, away from Γ, VASP relaxed 21 defect structures with PBEsol, and then, with r²SCAN+rVV10, the best at each charge that the defect held. A relaxation stops, often at its first step in the second functional, once it is predicted to gain under 4 meV more in the first or 8 meV in the second, and that gain is counted. One that runs out of steps may have up to 50 meV left. The size correction (after Kumagai and Oba) uses a static permittivity of 13.4 to 13.5 by axis.", "The remaining notes are on the crystal's structure and ground state.", "Without spin–orbit coupling, a narrow gap in r²SCAN+rVV10 of a compound of Sb, Te, Hg or Tl can be too wide as well as too narrow.", "With spin–orbit coupling a gap in r²SCAN+rVV10 is usually too narrow, so it needn't be nearer the real one than the gap without."], "values": {"host_band_gap_eV": 1.42, "stable_charges": null, "transition_levels": [{"charges": "+1/-1", "above_valence_band_eV": null, "below_conduction_band_eV": null}, {"charges": "-1/-3", "above_valence_band_eV": null, "below_conduction_band_eV": null}], "formation_energy_with_fermi_level_at_valence_band_top_eV": {"+2": 3.16, "+1": 2.54, "0": 3.16, "-1": 3.57, "-2": 4.43, "-3": 4.95}, "formation_energy_with_fermi_level_in_mid_gap_eV": 2.83, "growth_for_these_energies": {"favours_the_defect": "most", "chemical_potentials_from_elements_at_0_K_eV": {"Sb": -0.41}, "in_equilibrium_with": ["elemental Ga", "solid AlSb from the Materials Project"]}, "opposite_growth": {"chemical_potentials_from_elements_at_0_K_eV": {"Sb": 0.0}, "in_equilibrium_with": ["elemental Sb"], "adds_to_formation_energy_eV": 0.41}, "capture_of_a_carrier": {"charge_before": 1, "captures": "electron", "zero_phonon_line_eV": 0.79, "relaxation_energy_eV": 0.47, "mean_phonon_energy_meV": 10, "huang_rhys_factor": 46.5, "classical_barrier_to_nonradiative_capture_eV": 0.06, "emission_peak_if_radiative_eV": null, "emission_width_at_300_K_eV": null}}, "structure": {"cell": {"a": 6.141, "c": 12.228}, "sites": [["Ga", "4a", 0, 0, 0], ["Al", "4b", 0, 0, 0.5], ["Sb", "8d", 0.2476, 0.25, 0.125]], "relaxed_in": "r²SCAN+rVV10", "starting_structure": "a calculated one from the Alexandria database"}, "ground_state": {"method": "r²SCAN+rVV10", "program": "our DFT code", "energy_above_hull_meV_per_atom": 3, "magnetic_order": "none"}, "notes_on_the_results": {"notes": ["Aligned by the mean electrostatic potential, HSE06's valence-band top lies 0.17 eV below r²SCAN+rVV10's, and its conduction-band bottom 0.16 eV above r²SCAN+rVV10's, whose gap is 1.08 eV with the supercell's settings. These values leave out spin–orbit coupling, which narrows the ground state's gap by 0.21 eV. Unless it is said below, a deep level stays put while those edges move, so its depth changes by that edge's shift.", "At a charge of +1, its 2 nearest Ga (at first 2.65 Å away) move about 0.45 Å outwards, and its 2 nearest Al (at first 2.66 Å away) move about 0.55 Å inwards. At a charge of −1, its 2 nearest Ga (at first 2.65 Å away) move about 0.5 Å inwards, and its 2 nearest Al (at first 2.66 Å away) move about 0.75 Å inwards. At a charge of −3, one Al atom nearby moves 2.3 Å, into the empty site, and then has 2 Ga at 2.52 Å and 1 Al at 2.59 Å.", "At a charge of +3 it or the atoms near it can rearrange, but the best such structure that was found misses being stable by 0.65 eV where it comes nearest: its 2 nearest Ga (at first 2.65 Å away) move about 0.5 Å outwards, and its 2 nearest Al (at first 2.66 Å away) move about 0.5 Å outwards.", "These energies put the crystal 3 meV per atom above its competing phases of other formulas, which is within the functional's error, so it is taken as level with them, which narrows the chemical potentials' range or fixes them.", "At a charge of +1 the defect can capture an electron from the conduction-band bottom, which frees 0.79 eV. The atoms then move, by 8.8 amu^½ Å in mass-weighted distance, and give 0.47 eV to phonons, so the emission peaks at 0.33 eV. By the forces that set off that motion, the phonons' mean energy is 10 meV, and so the Huang–Rhys factor is 46. That makes the band 0.16 eV wide at half its height in the cold, and 0.37 eV at 300 K. The two states' parabolas cross 0.06 eV up, which is the classical barrier to capture without light. Any error in HSE06's gap passes into these energies. This capture is at the level (+1/0), 0.62 eV above the valence-band top and 0.79 eV below the conduction-band bottom. That isn't among the levels above, since the state at a charge of 0 misses being stable by 0.10 eV where it comes nearest. In that state, with one unpaired electron and 32% of the atoms' spin on one Ga, its 2 nearest Ga (at first 2.65 Å away) move by up to 0.4 Å outwards and 0.4 Å inwards, and its 2 nearest Al (at first 2.66 Å away) move by 0.5 to 0.8 Å inwards. Stiff modes rule the phonons' mean energy, so the Huang–Rhys factor is a lower bound. By these energies so much of what the capture frees goes to phonons that it would hardly give light, so its peak and width are only for information. In our tests in GaN, this method's emission peaks were 0.15 to 0.9 eV too low.", "This method gives each carrier all of its band edge's move from r²SCAN to HSE06, or none of it, though a carrier may really take a part. Carriers in a wide orbital are given all of it, which raises the calculated state by 0.2 eV at a charge of +2, 0.2 eV at 0 and 0.2 eV at −2, and may be too much. That leaves the list of stable charges and the levels (+1/−1) and (−1/−3) unsettled.", "These numbers aren't settled, and are only for information. The charges that came out stable are +1, −1 and −3. With the Fermi level at the valence-band top, the formation energy came out at 3.19 eV at a charge of +3. Counted from the valence-band top, the runs put the level (+1/−1) at 0.52 eV and the level (−1/−3) at 0.69 eV.", "At a charge of +2, where it isn't stable, the last carriers may be the band's own, which only so small a cell holds near the defect. The size correction reaches 1.7 eV, so the energy at a charge of −3 is less sure. At a charge of −3 it has in effect become Al on Sb's site beside a vacancy of Al. No barrier to that change was calculated, so a plain vacancy may persist, with other levels. Only the nearest neighbours are listed, so longer bonds may be left out."]}, "run_times": {"this_property": ["Our DFT code, r²SCAN single point, 2 runs (8 atoms): 7 s (36 k-points) and 7 s (200 k-points) on 4 vCPUs (AMD EPYC).", "Our DFT code, r²SCAN single point with band energies, 3 runs (8 atoms): from 7 s (75 k-points, bands at 4 k-points) to 10 s (36 k-points, bands at 49 k-points) on 4 vCPUs (AMD EPYC), summing to 25 s.", "Our DFT code, HSE06 single point with band energies (8 atoms, 75 k-points, bands at 5 k-points): 89 s on 16 vCPUs (AMD EPYC).", "Our DFT code, r²SCAN DFPT Γ-point phonons, permittivity and Born charges with their ground state (8 atoms, 5×5×5 k-mesh, 9×9×9 k-mesh for the density and further k-points of its own for the field's response): 80 s on 16 vCPUs (AMD EPYC).", "pydefect, finite-size charge corrections, 25 runs: 2 to 3 s each on 4 vCPUs, summing to 57 s.", "Its runs, timed or not, include those on the perfect crystal, and any on an element, but not those behind its hull of competing phases."]}}